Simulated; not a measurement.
{"formula": "HfZr2In3", "space_group": "Cmmm", "property": "plasma frequency and Fermi velocity", "method": {"name": "r²SCAN", "program": "The DFT code and BoltzTraP2 26.3.1", "known_error": "In our tests on 28 metals, its plasma frequencies missed the measured ones by 13% in the median and were mostly too high, most of all in the magnets Fe and FeSn, at 1.7 and 2.6 times the measured."}, "notes": ["BoltzTraP2 interpolated the bands from 264 irreducible k-points. The sums over the Fermi surface are at 300 K, without spin–orbit coupling. The plasma frequency is Drude's, unscreened. All electrons are taken to have one mean free path λ, which isn't calculated. Correlations that make electrons heavier are left out."], "structure": {"cell": {"a": 4.427, "b": 13.294, "c": 4.431}, "sites": [["Hf", "2a", 0, 0, 0], ["Zr", "4i", 0, 0.3346, 0], ["In", "2c", 0.5, 0, 0.5], ["In", "4j", 0, 0.166, 0.5]], "relaxed_in": "r²SCAN", "starting_structure": "a calculated one from the Alexandria database"}, "values": {"plasma_frequency_eV": 4.73, "rms_fermi_velocity_1e5_m_per_s": 5.74, "resistivity_times_mean_free_path_1e-16_ohm_m2": 13.1, "lowest_plasma_frequency_eV": 4.16, "highest_plasma_frequency_eV": 5.04, "resistivity_times_mean_free_path_along_best_axis_1e-16_ohm_m2": 11.5, "resistivity_times_mean_free_path_along_worst_axis_1e-16_ohm_m2": 16.3}, "ground_state": {"method": "r²SCAN", "program": "dft", "energy_above_hull_meV_per_atom": 0, "magnetic_order": "none"}, "notes_on_the_results": {"notes": ["The plasma frequency is 5.04 eV along a, 4.94 along b and 4.16 along c, with a root mean square of 4.73. On their own k-mesh, these sums have 0.57 states per eV and atom at the Fermi level.", "The resistivity times λ is 11.5 × 10⁻¹⁶ Ω m² along a, 12.4 along b and 16.3 along c, with a harmonic mean of 13.1."]}, "run_times": {"this_property": ["r²SCAN single point with band energies (6 atoms, 324 k-points, bands at 116 k-points): 18 s on 4 vCPUs (AMD EPYC).", "r²SCAN single point with band energies, 2 runs (6 atoms, 324 k-points): 11 s (bands at 264 k-points) and 15 s (bands at 320 k-points) on 16 vCPUs (AMD EPYC).", "BoltzTraP2, band interpolation and Boltzmann transport, 2 runs (6 atoms): 5 s (7 bands, 116 irreducible k-points) and 5 s (6 bands, 264 irreducible k-points) on 4 vCPUs (AMD EPYC).", "Together these used 8.8 vCPU-minutes."]}}